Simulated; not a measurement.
{"formula": "Sr2ZnSi", "space_group": "P2_1/m", "property": "optical response and colour of a metal", "method": {"name": "r²SCAN", "program": "dft", "known_error": "In our tests on 21 metals, its reflectance near 633 nm missed the measured one by 4 percentage points in the median, but by 19 to 28 in copper, TiN and AuAl₂, and in an earlier test by 38 in VN."}, "notes": ["The spectrum is that of independent particles, without local fields or spin–orbit coupling. The free electrons' damping isn't calculated, but taken as 0.1 eV. The transitions between bands are smeared by 0.1 eV, and their lifetimes, which would smooth peaks and dips, are left out.", "A reflectance is a flat surface's at normal incidence, and the colour is that of its mirror reflection in daylight. They and ε are means over polarisations. The film is free-standing and has that mean ε, and the sunlight is AM1.5G. The sphere is far smaller than the wavelength, and a value for a range is a mean over photon energy."], "caution": "Some of these results are doubtful; see the notes after them.", "values": {"unscreened_plasma_energy_of_free_electrons_eV": null, "polarisation_of_plasmon_and_onset": "none, as they are those of the mean ε", "lowest_plasmon_eV": null, "interband_onset_eV": null, "reflectance_percent": {"450 nm": 41, "550 nm": 47, "633 nm": 51, "650 nm": 51}, "permittivity_at_633_nm": {"ε1": 0.08, "ε2": 15}, "interband_ε2": {"0.5 eV": 13, "0.75 eV": 13, "1 eV": 15, "1.25 eV": 21, "1.5 eV": 27, "2 eV": 14, "3 eV": 9.3, "5 eV": 5.6}, "colour_CIELAB": {"L*": 74, "a*": 2, "b*": 6, "C*": 7}, "sunlight_absorbed_by_an_opaque_piece_percent": 52, "daylight_through_a_10_nm_film_percent": 35, "width_of_hyperbolic_range_eV": 0.0, "absorption_of_a_small_sphere_in_water_um2_per_um3": {"400 to 700 nm": 22, "700 to 1350 nm": 4.4}, "mean_interband_ε2_from_800_to_2500_nm": 18}, "structure": {"cell": {"a": 6.542, "b": 4.351, "c": 8.822, "beta": 109.9}, "sites": [["Sr", "2e", 0.2084, 0.25, 0.422], ["Sr", "2e", 0.2227, 0.25, 0.9353], ["Zn", "2e", 0.6023, 0.25, 0.7722], ["Si", "2e", 0.6313, 0.25, 0.2842]], "relaxed_in": "r²SCAN", "starting_structure": "a calculated one from the Alexandria database"}, "ground_state": {"method": "r²SCAN", "program": "dft", "energy_above_hull_meV_per_atom": 30, "magnetic_order": "none"}, "notes_on_the_results": {"notes": ["In this method it is a semimetal, whose few free carriers depend on how the Fermi level is smeared. Their plasma energy comes out about 0.7 eV (0.8 at 52° from a, 0.7 at 32° from c and 0.4 along b), which is too rough to count as a value, and the plasmon gets none either.", "Up to 8 eV, the mean ε₂ of the transitions between bands has a local peak of 28 at 1.4 eV. It is already over 1 at 0.3 eV, the lowest energy that is looked at, so no onset is given.", "At 633 nm, by axis, ε is −6.9 + 17i along b, −1.3 + 12i at 3° from c and 8.5 + 16i nearly perpendicular to the bc plane. Depending on the polarisation, the reflectance runs from 45 to 60%, a contrast of 16 points by the unrounded values.", "The absorption of a small sphere of it in water has no strong, clear peak between 0.5 and 5 eV, but rises to 77 μm² per μm³ by 5 eV. The sphere's plasmon needs ε₁ near −3.5 and a small ε₂.", "From 3.35 eV to 5.21 eV, ε₁ is negative for one polarisation and positive for another, and that is the widest of several such stretches. But to count as hyperbolic it has to be larger in size than ε₂ in both, and no such range is 0.05 eV wide. Within that stretch it comes nearest at 4.40 eV, where ε is −2.2 + 4.7i along b and 2.2 + 5.1i at 3° from c.", "The remaining notes are on the crystal's structure and ground state.", "The ground state's bands, in r²SCAN, touch or overlap only slightly, and that functional can close a real gap."]}, "run_times": {"this_property": ["r²SCAN single point with independent-particle optics (8 atoms, 240 k-points, 120-point k-mesh for the optics, 122 bands, k·p interpolation between the k-points): 1.7 min on 4 vCPUs (AMD EPYC)."]}}